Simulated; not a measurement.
{"formula": "Sc3ZrTi", "space_group": "Amm2", "property": "a calculation that gave no result", "of": {"calculation": "the spins' linear response", "settings": {"transition": "Curie", "functional": "r2SCAN"}}, "method": {"name": "the spins' linear response, for the crystal as relaxed in r²SCAN", "program": "dft"}, "notes": ["The remaining notes are on the crystal's structure and ground state.", "r²SCAN can give a metal moments that are too large, or that the real one lacks, and can choose the wrong order."], "structure": {"cell": {"a": 3.136, "b": 4.963, "c": 14.738}, "sites": [["Sc", "2a", 0, 0, 0], ["Sc", "2a", 0, 0, 0.207], ["Sc", "2b", 0.5, 0, 0.3934], ["Zr", "2b", 0.5, 0, 0.6224], ["Ti", "2a", 0, 0, 0.8009]], "relaxed_in": "r²SCAN", "starting_structure": "a calculated one from the Alexandria database"}, "ground_state": {"method": "r²SCAN", "program": "dft", "energy_above_hull_meV_per_atom": 78, "magnetic_order": "ferrimagnetic"}, "notes_on_the_results": {"notes": ["The calculation in r²SCAN gave no ordering temperature. The order doesn't hold on the finer mesh, since some of its spins turn over, so there are no values."]}, "run_times": {"this_calculation": ["r²SCAN single point (5 atoms, 120 k-points, spin-polarised, light settings): 21 s on 4 vCPUs (Intel Xeon).", "r²SCAN single point with exchange couplings (5 atoms, 768 k-points, spin-polarised): 11 min on 16 vCPUs (AMD EPYC).", "Together these used 2.9 vCPU-hours."]}}